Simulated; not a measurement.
{"material": "amorphous Al₇₂Zr₁₇Si₁₁ oxide", "family": "silicate glasses and oxynitrides", "design": {"base": "Al", "second": "Si", "second_percent": 11, "third": "Zr", "third_percent": 17, "fourth": null, "fourth_percent": 0, "nitrogen": 0}, "nominal_atomic_percent": {"Al": 27.27, "O": 62.12, "Si": 4.17, "Zr": 6.44}, "method": "One cell of this glass, which learned potentials quenched from the melt and DFT then relaxed. One cell's values scatter about the glass's. Springs kept the hot anions from pairing. So fast a quench leaves more disorder than a real glass has, and the composition may really crystallise or unmix. VASP then calculated the cells in r²SCAN+rVV10 at one k-point, without spin. A cell counts as relaxed if no force is over 0.15 eV/Å. A learned potential proposes how the ions follow a strain or a field, and directions in which it slides are pinned. That can leave one cell's modulus a fifth too high. The moduli are Voigt's averages, an upper bound. Neighbours are counted within 1.32 times the cation's usual distance to its three nearest anions, and their means are over the cations. The mean bond length averages each kind of bond's median. The formation energy is from the elements' crystals and molecules, whose runs had their own cutoff and k-meshes, with no correction. The electrons' responses are plain r²SCAN's. The spectrum is of independent electrons on a finer mesh, with the empty bands raised by HSE06's shift. Tauc's line is fitted where α is 30,000 to 200,000 per cm, and no gap is given where it ends well below the cells' lowest transitions. The index is at 633 nm, from ε∞ in a finite field, with that spectrum's dispersion.", "check_against_measurements": {"summary": "Against measurements on dense films and bulk glasses of oxides and oxynitrides, this method's mean error, and its root-mean-square error in a change, were: density 1% low and 5% (45 cases); Young's modulus 18% low and 21% (29 cases); index 1% high and 3% (34 cases); dielectric constant κ 3% low and 37% (76 cases); Tauc gap 13% low and 23% (31 cases, and 1 with no value). Over amorphous materials of all sorts, they were 1% high and 2% for 50 bond lengths, and 1% high and 13% for 53 coordination numbers. No formation energy or thermal conductivity was compared.", "properties": {"density": {"bar": "met", "least_change_taken_as_resolved": "12%"}, "Young's modulus": {"bar": "missed, with an error in a change of 21% (23% among films), against a bar of 11% and 64% for predicting no change", "least_change_taken_as_resolved": "26%"}, "refractive index": {"bar": "missed, with an error in a change of 4.1% among films, against a bar of 3.5% and 19% for predicting no change", "least_change_taken_as_resolved": "7%"}, "dielectric constant κ": {"bar": "missed, with an error in a change of 37% (45% among films), against a bar of 15% and 90% for predicting no change", "least_change_taken_as_resolved": "45%"}, "Tauc gap": {"bar": "missed, with an error in a change of 23%, against a bar of 9% and 39% for predicting no change", "least_change_taken_as_resolved": "26%"}, "mean bond length": {"bar": "missed, with an error in a change of 2.7% among films, against a bar of 2% and 22% for predicting no change", "least_change_taken_as_resolved": "4%"}, "mean coordination number": {"bar": "missed, with an error in a change of 13% (15% among films), against a bar of 10% and 69% for predicting no change", "least_change_taken_as_resolved": "17%"}}}, "atoms_in_the_cell": {"Al": 28, "O": 64, "Si": 4, "Zr": 7}, "density_g_per_cm3": 3.674, "youngs_modulus_gpa": 118.483, "mean_coordination": 4.949, "mean_bond_length_angstrom": 1.866, "formation_energy_ev_per_atom": -3.271, "bulk_modulus_gpa": 82.379, "shear_modulus_gpa": 47.006, "failures": [], "structure_from_the_learned_potential": {"cubic_cell_side_angstrom": 10.461, "positions_angstrom": {"Al": [[4.354, 8.578, 9.263], [4.332, 9.93, 5.231], [1.243, 9.643, 9.88], [0.911, 3.697, 4.423], [9.375, 5.139, 6.17], [9.561, 10.259, 7.753], [2.99, 3.55, 1.889], [0.603, 7.274, 8.05], [0.092, 2.088, 2.357], [7.944, 8.22, 8.439], [6.28, 1.481, 4.972], [9.912, 5.519, 2.652], [2.293, 4.978, 6.549], [9.258, 6.732, 0.316], [5.863, 0.684, 10.282], [6.768, 9.212, 6.328], [10.075, 9.029, 2.384], [4.96, 0.268, 2.242], [8.832, 3.634, 0.539], [8.07, 3.691, 3.678], [4.563, 0.97, 7.618], [9.775, 8.273, 5.673], [9.194, 2.077, 5.876], [7.671, 1.798, 8.53], [5.923, 3.138, 2.159], [2.498, 8.799, 6.895], [9.029, 0.396, 0.386], [6.749, 8.305, 0.908]], "O": [[3.257, 2.99, 0.205], [0.176, 0.43, 2.941], [5.882, 2.072, 8.556], [3.659, 5.586, 9.778], [3.191, 6.264, 5.505], [10.003, 10.155, 9.513], [2.999, 8.628, 10.425], [4.871, 10.274, 9.081], [1.609, 2.875, 2.701], [3.846, 7.889, 7.716], [1.034, 9.12, 1.216], [6.227, 5.786, 5.215], [4.176, 3.125, 3.142], [3.311, 10.39, 6.828], [6.266, 5.037, 8.366], [5.269, 4.526, 1.215], [8.027, 8.736, 5.141], [8.082, 5.454, 10.353], [8.858, 5.462, 7.814], [1.151, 3.359, 9.345], [2.727, 9.051, 4.957], [9.809, 3.421, 3.308], [3.376, 2.268, 8.305], [10.193, 4.821, 0.978], [5.895, 9.811, 1.064], [9.155, 6.612, 5.273], [0.581, 4.611, 6.018], [9.649, 7.216, 1.983], [4.87, 2.398, 5.749], [8.545, 3.721, 5.531], [2.595, 5.236, 1.494], [3.954, 4.736, 7.303], [6.292, 7.29, 2.286], [1.92, 0.768, 9.977], [8.062, 7.974, 10.163], [6.551, 2.834, 3.807], [5.374, 8.351, 5.354], [7.946, 1.122, 5.224], [7.583, 0.851, 10.007], [7.655, 3.357, 1.769], [7.795, 9.882, 7.777], [0.39, 2.04, 5.202], [5.374, 1.699, 1.23], [5.372, 0.274, 3.912], [8.652, 9.673, 1.603], [1.47, 8.836, 8.351], [0.281, 8.597, 4.007], [1.615, 5.785, 8.058], [2.603, 3.703, 5.164], [3.036, 7.634, 2.439], [3.295, 10.252, 2.116], [1.081, 7.61, 6.237], [0.906, 5.526, 3.647], [2.971, 1.162, 4.518], [5.409, 7.576, 10.292], [9.5, 8.089, 7.624], [9.728, 2.002, 0.814], [8.163, 3.344, 9.29], [0.256, 6.857, 9.808], [5.723, 0.212, 6.368], [8.228, 5.416, 3.251], [6.587, 7.709, 7.493], [9.163, 1.592, 7.597], [10.405, 10.016, 6.2]], "Si": [[3.693, 2.616, 4.669], [2.652, 8.935, 1.525], [7.801, 4.897, 8.853], [2.296, 2.223, 9.551]], "Zr": [[1.545, 5.198, 10.064], [1.18, 0.218, 4.674], [1.947, 7.166, 4.281], [4.613, 3.945, 8.972], [4.44, 6.267, 1.14], [5.074, 6.503, 6.651], [7.265, 7.019, 4.161]]}}, "structure_relaxed_by_dft": {"cubic_cell_side_angstrom": 10.457, "positions_angstrom": {"Al": [[4.353, 8.575, 9.259], [4.331, 9.934, 5.227], [1.239, 9.631, 9.877], [0.921, 3.703, 4.415], [9.369, 5.133, 6.165], [9.552, 10.247, 7.752], [2.987, 3.546, 1.89], [0.612, 7.279, 8.046], [0.093, 2.088, 2.365], [7.941, 8.202, 8.433], [6.296, 1.473, 4.961], [9.905, 5.51, 2.66], [2.29, 4.975, 6.549], [9.259, 6.744, 0.325], [5.864, 0.687, 10.274], [6.753, 9.197, 6.334], [10.067, 9.036, 2.393], [4.957, 0.268, 2.24], [8.837, 3.633, 0.54], [8.062, 3.68, 3.675], [4.578, 0.98, 7.608], [9.773, 8.266, 5.675], [9.196, 2.07, 5.862], [7.669, 1.809, 8.533], [5.921, 3.134, 2.15], [2.504, 8.799, 6.886], [9.027, 0.398, 0.39], [6.737, 8.294, 0.903]], "O": [[3.239, 2.994, 0.203], [0.185, 0.429, 2.938], [5.885, 2.075, 8.555], [3.648, 5.597, 9.773], [3.184, 6.266, 5.506], [9.994, 10.148, 9.513], [2.99, 8.649, 10.413], [4.885, 10.266, 9.069], [1.61, 2.875, 2.709], [3.837, 7.881, 7.718], [1.025, 9.108, 1.219], [6.227, 5.793, 5.218], [4.177, 3.134, 3.141], [3.332, 10.385, 6.82], [6.255, 5.027, 8.383], [5.268, 4.503, 1.18], [8.022, 8.72, 5.158], [8.087, 5.465, 10.355], [8.843, 5.467, 7.804], [1.149, 3.364, 9.326], [2.726, 9.049, 4.95], [9.806, 3.427, 3.305], [3.379, 2.254, 8.304], [10.189, 4.828, 0.977], [5.89, 9.805, 1.062], [9.167, 6.603, 5.258], [0.579, 4.61, 6.014], [9.637, 7.217, 2.0], [4.882, 2.391, 5.751], [8.536, 3.714, 5.532], [2.603, 5.231, 1.504], [3.943, 4.728, 7.307], [6.287, 7.274, 2.282], [1.912, 0.764, 9.981], [8.057, 7.978, 10.162], [6.539, 2.836, 3.803], [5.361, 8.358, 5.366], [7.974, 1.118, 5.16], [7.584, 0.856, 10.006], [7.652, 3.359, 1.763], [7.789, 9.862, 7.773], [0.397, 2.046, 5.196], [5.366, 1.697, 1.226], [5.371, 0.276, 3.908], [8.643, 9.685, 1.619], [1.47, 8.845, 8.34], [0.275, 8.596, 4.011], [1.607, 5.785, 8.056], [2.608, 3.705, 5.168], [3.027, 7.631, 2.436], [3.292, 10.249, 2.125], [1.082, 7.609, 6.234], [0.91, 5.512, 3.642], [2.976, 1.164, 4.523], [5.4, 7.569, 10.287], [9.5, 8.083, 7.617], [9.729, 2.005, 0.819], [8.172, 3.35, 9.29], [0.261, 6.875, 9.811], [5.743, 0.222, 6.36], [8.22, 5.406, 3.255], [6.576, 7.694, 7.5], [9.142, 1.582, 7.58], [10.405, 10.016, 6.203]], "Si": [[3.702, 2.618, 4.672], [2.647, 8.934, 1.525], [7.796, 4.903, 8.859], [2.289, 2.218, 9.542]], "Zr": [[1.538, 5.203, 10.061], [1.181, 0.218, 4.677], [1.939, 7.163, 4.276], [4.603, 3.946, 8.984], [4.442, 6.253, 1.145], [5.062, 6.49, 6.656], [7.276, 7.017, 4.153]]}}, "run_times": ["melt and quench on the learned potential PET-MAD-S 1.6 (with VASP's single points, to correct its pressure), 6 runs (98 to 103 atoms): 2,510 to 5,748 s each on 4 vCPUs (AMD EPYC, Intel Xeon).", "r²SCAN+rVV10 relaxation in VASP, 6 runs (98 to 103 atoms): 232 to 662 s each on 16 vCPUs (AMD EPYC).", "r²SCAN response to a field in VASP, 4 runs (98 to 103 atoms): 640 to 1,615 s each on 16 vCPUs (AMD EPYC).", "r²SCAN+rVV10 force constants in VASP, 4 runs (98 to 103 atoms): 448 to 637 s each on 16 vCPUs (AMD EPYC, Intel Xeon).", "r²SCAN+rVV10 elastic constants in VASP, 6 runs (98 to 103 atoms): 669 to 1,444 s each on 16 vCPUs (AMD EPYC, Intel Xeon).", "HSE06 levels in VASP, 4 runs (98 to 103 atoms): 153 to 345 s each on 16 vCPUs (AMD EPYC).", "r²SCAN optical spectrum in VASP, 4 runs (98 to 103 atoms): 272 to 892 s each on 16 vCPUs (AMD EPYC, Intel Xeon)."]}